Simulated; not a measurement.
{"formula": "ZnScInS3", "space_group": "Cmcm", "property": "large polarons", "method": {"name": "r²SCAN, by Fröhlich's model and Feynman's solution of it, from the band masses, the Born charges and the vibrations at Γ", "program": "dft", "known_error": "In our tests on six simple semiconductors and halides, the electrons' coupling lay within 20% of the value that follows from measurements in five (listed by Devreese, arXiv:cond-mat/0004497) and was half of it in CuCl (whose measured phonon we took from memory), and holes, edges of d or f bands and compounds of Pb, Bi or Po weren't tested."}, "notes": ["The remaining notes are on the crystal's structure and ground state.", "The gap in r²SCAN is typically 20 to 30% too narrow, by our tests."], "caution": "Some of these results are doubtful; see the notes after them.", "structure": {"cell": {"a": 3.784, "b": 14.075, "c": 10.049}, "sites": [["Zn", "4c", 0, 0.4581, 0.25], ["Sc", "4a", 0, 0, 0], ["In", "4c", 0, 0.7406, 0.25], ["S", "4c", 0, 0.0595, 0.25], ["S", "8f", 0, 0.3784, 0.0521]], "relaxed_in": "r²SCAN", "starting_structure": "a calculated one from the Open Quantum Materials Database"}, "values": {"electron_frohlich_coupling": null, "electron_polaron_binding_meV": null, "electron_polaron_mass_m_e": null, "hole_frohlich_coupling": null, "hole_polaron_binding_meV": null, "hole_polaron_mass_m_e": null, "mean_longitudinal_polar_phonon_meV": null}, "ground_state": {"method": "r²SCAN", "program": "dft", "energy_above_hull_meV_per_atom": 94, "magnetic_order": "none"}, "notes_on_the_results": {"notes": ["A vibration at Γ is imaginary, at 30i cm⁻¹, so the crystal would distort. That vibration's kinetic energy is 64% In, 19% S and 10% Zn. The model can't be solved with that vibration. ε∞, which doesn't depend on the vibrations, is 7.62."]}, "run_times": {"this_property": ["r²SCAN DFPT Γ-point phonons, permittivity and Born charges with their ground state (12 atoms, 81 k-points, further k-points of its own for the field's response): 52 s on 16 vCPUs (Intel Xeon).", "r²SCAN DFPT Γ-point phonons with their ground state (12 atoms, 270 k-points): 85 s on 16 vCPUs (Intel Xeon).", "r²SCAN single point with band energies (12 atoms, 48 k-points, bands at 91 k-points): 13 s on 16 vCPUs (Intel Xeon).", "r²SCAN single point with band energies, 2 runs (12 atoms, 48 k-points): 13 s (bands at 1 k-point) and 30 s (bands at 56 k-points) on 4 vCPUs (Intel Xeon).", "Together these used 43 vCPU-minutes."]}}